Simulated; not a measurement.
{"material": "amorphous SiO₂/largely crystalline HfO₂ with an oxide layer of 50% In and 50% U", "family": "dipole layers between amorphous silica and largely crystalline hafnia", "design": {"dopant": "U", "codopant": "In", "share": 50}, "added_cations_1e14_per_cm2": {"In": 3.63, "U": 3.63}, "method": "Learned potentials made this structure. NEP89 quenched the two films, and PET-MAD relaxed them, and then, with every mass set to 25 u, melted the middle of the stack at 5000 K, held it at 3200 K for 4.5 ps, cooled it to 1400 K in 9 ps and then to 100 K, and relaxed it. r²SCAN at 500 eV (PAW, Γ point, dipole correction) then relaxed it for up to 12 steps, towards 0.12 eV/Å. Atoms tagged 0 stayed where the potentials put them, and those tagged 2 moved as one body. The undoped stacks' and crystalline oxides' values were calculated beforehand in the DFT code, with the same PAW files. A threshold shift is the vacuum step of a blank, which is the same stack with a layer of HfO₂, less this stack's.", "check_against_measurements": "This method missed its check: for six elements, differences between mean shifts were 0.32 V off, where 0.25 was allowed and predicting no change gives 0.44. That supports a large change's direction, and not its size. The other quantities are unchecked. No measured shift was compared for In. No measured shift was compared for U.", "limits": "There is no silicon channel, gate metal or fixed charge, and the layer was put at the interface by hand. The potentials have no explicit long-range electrostatics. PET-MAD's energies favour large dipoles more than r²SCAN's do, so it probably exaggerates differences between layers. The slab's free faces can set its gap. The melt's height is fixed by an assumed volume for each oxide, which the added thickness mostly repeats.", "note": "This is one small glass. Its step scatters from glass to glass by 0.6 to 1.2 V, depending on the layer, so only the mean of many is a prediction. A state's shares are as the DFT code divides it among the atoms, and another division would give other shares.", "zero_of_the_shifts": "The blank only adds HfO₂ to HfO₂, which should shift nothing, yet its vacuum step lies 0.26 ± 0.05 V from that of the stack with no layer, for an unknown cause. So the zero of these shifts is unsure by about that much, and those from the blank were mostly more negative than the measured ones. This layer's mean shift is negative from the blank and positive from the stack with no layer, so the calculation doesn't show which way it moves a threshold.", "threshold_shift_of_all_cells_V": {"mean": -0.14, "standard_error": 0.062, "cells": 125, "mean_from_the_stack_with_no_layer": 0.115}, "r2SCAN": {"vacuum_step_hafnia_less_silica_eV": -0.802, "slab_gap_eV": 1.255, "highest_filled_state_shares": {"Si": 0.0, "O": 0.95, "Hf": 0.05, "In": 0.0, "U": 0.0}, "lowest_empty_state_shares": {"Si": 0.0, "O": 0.1, "Hf": 0.0, "In": 0.0, "U": 0.89}, "threshold_shift_V": -0.571, "largest_force_left_eV_per_angstrom": 0.16, "dopants": {"In": {"effective_coordination_number": 4.49, "oxygen_bond_angstrom": 2.117, "share_of_its_oxygens_on_Si": 0.2, "share_of_its_oxygens_on_Hf": 0.53}, "U": {"effective_coordination_number": 4.87, "oxygen_bond_angstrom": 2.046, "share_of_its_oxygens_on_Si": 0.15, "share_of_its_oxygens_on_Hf": 0.5}}, "Si_O_Si_bridges": 45, "oxygens_on_one_Si": 6, "O_O_bonds": 0}, "structure_from_the_learned_potentials": {"cell_angstrom": [10.5, 10.5, 30.0], "elements": "Si Si Si O Si O Si O O O O Si Si Si Si O O Si O Si Si O O Si O Si O O Si O O Si O Si O Si Si O Si Si Si O O O O O O O O Si O O O O Si O O O O O O O O O O O O O O O O O O Hf Hf O O O O O O O O O Hf O O O O O O O O Hf O O O Hf O Hf O O Hf O Hf Hf Hf O O O Hf O O Hf Hf O O Hf O O Hf Hf O O O Hf Hf O O Hf Hf O Hf O O O O Hf Hf O O Hf O O In U O O O O O O O O U O O U In In O O O O O U O O O In", "tags": "10111100011101110101110110100110100001000111000001010100100100000101011121111211211122212221211122121122112222222211222211212111121121211212122111111111111111111111111111", "positions_angstrom": [[2.924, 7.08, 11.631], [4.583, 10.281, 6.3], [5.388, 6.012, 11.073], [8.207, 7.93, 12.29], [9.764, 8.47, 12.17], [8.791, 3.703, 10.132], [7.96, 3.932, 8.686], [3.571, 0.845, 5.542], [2.392, 4.998, 7.804], [0.039, 7.217, 12.893], [5.807, 6.915, 9.808], [8.156, 6.342, 11.937], [2.43, 1.911, 6.059], [2.237, 1.672, 11.184], [4.922, 2.983, 10.632], [2.805, 0.773, 9.947], [4.439, 0.126, 7.903], [0.649, 5.684, 13.026], [9.932, 1.533, 7.558], [9.946, 3.27, 11.245], [7.756, 1.485, 11.356], [4.477, 6.879, 12.06], [4.771, 2.489, 9.081], [2.781, 9.878, 13.045], [4.835, 4.586, 10.6], [3.667, 1.329, 8.705], [2.936, 6.735, 10.02], [2.744, 3.464, 5.631], [8.448, 7.494, 6.857], [7.292, 0.22, 12.264], [5.119, 0.496, 15.789], [3.612, 7.319, 6.587], [2.148, 5.943, 12.457], [7.721, 10.218, 6.119], [0.664, 5.128, 5.938], [2.115, 6.365, 8.636], [6.062, 6.389, 8.326], [6.414, 8.482, 14.561], [2.249, 4.91, 6.179], [8.604, 1.15, 8.412], [9.87, 1.815, 5.955], [3.449, 4.234, 16.059], [10.203, 8.472, 10.587], [8.805, 6.312, 10.421], [9.361, 3.34, 5.617], [0.924, 1.578, 5.49], [7.606, 2.42, 8.227], [9.434, 7.773, 8.135], [8.337, 8.736, 5.817], [9.873, 7.227, 9.586], [4.711, 6.505, 7.465], [3.572, 2.597, 11.484], [7.852, 10.403, 7.731], [9.992, 9.844, 12.918], [9.651, 4.77, 6.361], [9.295, 4.494, 7.933], [0.623, 6.279, 9.24], [6.132, 10.405, 5.773], [3.072, 6.178, 5.531], [8.678, 5.406, 13.159], [4.128, 8.732, 6.001], [7.008, 7.414, 7.551], [8.808, 6.131, 6.027], [6.715, 4.896, 8.315], [2.352, 7.602, 7.597], [9.424, 5.047, 20.742], [8.712, 0.802, 5.375], [2.024, 0.684, 12.433], [2.51, 1.845, 7.686], [8.565, 0.913, 10.029], [6.719, 5.649, 11.856], [0.137, 4.511, 12.002], [8.693, 1.578, 24.551], [5.788, 8.338, 19.315], [9.018, 10.395, 20.542], [0.604, 5.354, 14.6], [4.936, 2.913, 18.389], [8.662, 3.328, 22.597], [10.063, 1.606, 20.953], [9.978, 10.137, 18.7], [1.008, 8.564, 24.625], [9.881, 8.523, 20.968], [6.842, 6.544, 19.764], [4.336, 7.101, 18.858], [4.817, 5.066, 23.081], [8.696, 8.57, 24.561], [8.66, 10.317, 22.605], [8.908, 2.36, 12.173], [5.937, 3.319, 22.785], [3.447, 1.57, 24.563], [8.665, 6.828, 22.596], [2.256, 8.705, 20.07], [0.692, 6.822, 22.796], [5.97, 1.54, 19.405], [2.14, 1.069, 19.601], [7.963, 6.028, 15.693], [3.448, 8.561, 24.551], [7.406, 6.819, 24.177], [4.722, 1.389, 20.959], [10.073, 5.074, 23.082], [4.643, 5.298, 20.983], [2.818, 1.32, 16.745], [7.401, 3.324, 24.177], [3.413, 6.8, 22.603], [3.121, 6.69, 20.409], [3.465, 10.285, 20.5], [10.073, 8.569, 23.094], [3.407, 10.323, 22.606], [3.408, 3.31, 22.597], [3.446, 5.057, 24.557], [10.073, 1.572, 23.089], [1.006, 1.572, 24.62], [1.003, 5.072, 24.615], [7.404, 10.321, 24.185], [8.378, 1.962, 16.75], [3.279, 4.93, 18.963], [0.685, 3.322, 22.799], [2.157, 10.317, 24.195], [6.257, 8.567, 24.609], [0.686, 10.319, 22.811], [8.717, 6.873, 20.343], [2.21, 4.916, 17.363], [6.252, 5.07, 24.607], [9.317, 7.508, 18.472], [8.693, 5.078, 24.548], [5.363, 4.896, 19.17], [8.361, 9.34, 17.553], [4.188, 7.902, 15.989], [7.64, 9.139, 19.697], [2.156, 6.813, 24.188], [0.812, 8.071, 18.669], [4.676, 8.566, 21.014], [4.816, 1.571, 23.087], [7.577, 1.336, 20.601], [6.254, 1.576, 24.61], [5.731, 5.633, 17.177], [9.248, 2.574, 18.443], [4.824, 8.565, 23.085], [8.727, 3.135, 20.359], [5.932, 10.32, 22.801], [1.169, 3.288, 17.749], [2.157, 3.318, 24.186], [5.938, 6.816, 22.786], [9.623, 8.622, 16.065], [3.353, 9.795, 16.238], [6.31, 0.121, 14.124], [6.384, 2.392, 11.089], [1.702, 9.574, 17.509], [2.518, 8.592, 12.065], [4.368, 10.162, 13.257], [6.872, 3.612, 19.756], [5.873, 5.111, 14.369], [4.866, 10.221, 18.968], [7.352, 0.671, 17.946], [7.471, 4.129, 14.472], [8.079, 0.22, 15.521], [2.05, 9.696, 14.52], [5.941, 6.976, 15.822], [4.559, 2.556, 16.379], [9.988, 6.594, 15.786], [1.136, 6.68, 17.096], [10.398, 1.146, 16.28], [9.0, 3.199, 15.06], [6.635, 8.362, 17.378], [1.277, 6.438, 19.726], [1.111, 1.273, 17.953], [0.8, 2.394, 10.828], [6.752, 3.066, 16.27], [6.381, 2.068, 13.916], [10.421, 10.111, 14.853]]}, "structure_after_r2SCAN": {"cell_angstrom": [10.5, 10.5, 30.0], "elements": "Si Si Si O Si O Si O O O O Si Si Si Si O O Si O Si Si O O Si O Si O O Si O O Si O Si O Si Si O Si Si Si O O O O O O O O Si O O O O Si O O O O O O O O O O O O O O O O O O Hf Hf O O O O O O O O O Hf O O O O O O O O Hf O O O Hf O Hf O O Hf O Hf Hf Hf O O O Hf O O Hf Hf O O Hf O O Hf Hf O O O Hf Hf O O Hf Hf O Hf O O O O Hf Hf O O Hf O O In U O O O O O O O O U O O U In In O O O O O U O O O In", "tags": "10111100011101110101110110100110100001000111000001010100100100000101011121111211211122212221211122121122112222222211222211212111121121211212122111111111111111111111111111", "positions_angstrom": [[2.952, 7.085, 11.609], [4.583, 10.281, 6.3], [5.398, 6.013, 11.065], [8.246, 7.878, 12.298], [9.797, 8.423, 12.152], [8.798, 3.684, 10.129], [7.96, 3.932, 8.686], [3.571, 0.845, 5.542], [2.392, 4.998, 7.804], [0.074, 7.171, 12.866], [5.811, 6.921, 9.804], [8.167, 6.301, 11.912], [2.43, 1.911, 6.059], [2.255, 1.648, 11.206], [4.921, 2.987, 10.63], [2.816, 0.767, 9.954], [4.439, 0.126, 7.903], [0.704, 5.652, 12.978], [9.932, 1.533, 7.558], [9.952, 3.247, 11.237], [7.749, 1.489, 11.346], [4.5, 6.894, 12.047], [4.771, 2.489, 9.081], [2.822, 9.835, 13.074], [4.835, 4.59, 10.59], [3.667, 1.329, 8.705], [2.947, 6.747, 10.003], [2.744, 3.464, 5.631], [8.448, 7.494, 6.857], [7.286, 0.197, 12.213], [5.26, 0.425, 15.858], [3.612, 7.319, 6.587], [2.198, 5.924, 12.415], [7.721, 10.218, 6.119], [0.664, 5.128, 5.938], [2.115, 6.365, 8.636], [6.062, 6.389, 8.326], [6.625, 8.505, 14.627], [2.249, 4.91, 6.179], [8.604, 1.15, 8.412], [9.87, 1.815, 5.955], [3.572, 4.162, 16.341], [10.217, 8.438, 10.571], [8.798, 6.286, 10.391], [9.361, 3.34, 5.617], [0.924, 1.578, 5.49], [7.606, 2.42, 8.227], [9.434, 7.773, 8.135], [8.337, 8.736, 5.817], [9.875, 7.203, 9.571], [4.711, 6.505, 7.465], [3.575, 2.599, 11.486], [7.852, 10.403, 7.731], [10.068, 9.803, 12.866], [9.651, 4.77, 6.361], [9.295, 4.494, 7.933], [0.626, 6.258, 9.233], [6.132, 10.405, 5.773], [3.072, 6.178, 5.531], [8.687, 5.323, 13.116], [4.128, 8.732, 6.001], [7.008, 7.414, 7.551], [8.808, 6.131, 6.027], [6.715, 4.896, 8.315], [2.352, 7.602, 7.597], [9.786, 4.806, 20.756], [8.712, 0.802, 5.375], [2.111, 0.672, 12.477], [2.51, 1.845, 7.686], [8.577, 0.93, 10.03], [6.723, 5.645, 11.845], [0.165, 4.504, 11.943], [9.096, 1.318, 24.608], [6.121, 8.073, 19.365], [9.371, 10.143, 20.643], [0.661, 5.273, 14.531], [5.346, 2.659, 18.395], [9.065, 3.069, 22.654], [10.425, 1.354, 20.974], [10.346, 9.88, 18.815], [1.411, 8.304, 24.682], [10.28, 8.245, 20.996], [7.204, 6.293, 19.767], [4.657, 6.851, 18.913], [5.22, 4.806, 23.138], [9.099, 8.31, 24.618], [9.063, 10.057, 22.662], [8.883, 2.38, 12.191], [6.34, 3.06, 22.842], [3.85, 1.311, 24.62], [9.068, 6.568, 22.653], [2.605, 8.412, 20.212], [1.095, 6.562, 22.853], [6.31, 1.266, 19.441], [2.465, 0.787, 19.658], [8.174, 5.953, 15.703], [3.851, 8.301, 24.608], [7.809, 6.559, 24.234], [5.085, 1.126, 20.996], [10.475, 4.814, 23.14], [5.114, 5.092, 21.05], [2.917, 1.207, 16.783], [7.804, 3.064, 24.234], [3.816, 6.54, 22.66], [3.527, 6.4, 20.499], [3.82, 10.029, 20.559], [10.476, 8.309, 23.151], [3.81, 10.063, 22.664], [3.811, 3.05, 22.654], [3.849, 4.797, 24.614], [10.476, 1.312, 23.146], [1.409, 1.312, 24.677], [1.406, 4.812, 24.672], [7.807, 10.061, 24.242], [8.623, 1.812, 16.754], [3.693, 4.612, 19.175], [1.088, 3.062, 22.856], [2.56, 10.058, 24.252], [6.66, 8.307, 24.666], [1.089, 10.059, 22.868], [9.047, 6.617, 20.425], [2.406, 4.828, 17.738], [6.654, 4.81, 24.664], [9.665, 7.281, 18.545], [9.096, 4.818, 24.605], [5.749, 4.653, 19.215], [8.709, 9.057, 17.723], [4.462, 7.789, 16.038], [7.979, 8.889, 19.789], [2.559, 6.554, 24.245], [1.176, 7.909, 18.792], [5.054, 8.315, 21.068], [5.219, 1.311, 23.144], [7.936, 1.072, 20.616], [6.657, 1.317, 24.667], [6.005, 5.504, 17.19], [9.532, 2.375, 18.468], [5.227, 8.305, 23.142], [9.066, 2.887, 20.415], [6.335, 10.061, 22.858], [1.48, 3.103, 18.074], [2.56, 3.058, 24.243], [6.341, 6.556, 22.844], [9.778, 8.54, 16.073], [3.506, 9.676, 16.173], [6.415, 0.06, 14.125], [6.382, 2.4, 11.092], [2.035, 9.369, 17.611], [2.538, 8.591, 12.052], [4.407, 10.048, 13.367], [7.214, 3.354, 19.839], [6.103, 4.988, 14.405], [5.213, 9.965, 19.025], [7.719, 0.406, 17.903], [7.698, 4.008, 14.495], [8.3, 0.354, 15.226], [2.088, 9.622, 14.546], [6.189, 6.87, 15.851], [4.683, 2.467, 16.454], [10.251, 6.522, 15.839], [1.392, 6.563, 17.121], [10.574, 0.949, 16.415], [9.252, 3.15, 15.108], [6.966, 8.126, 17.434], [1.737, 6.117, 19.589], [1.33, 1.09, 18.092], [0.795, 2.332, 10.873], [7.004, 2.966, 16.247], [6.357, 1.976, 13.914], [10.428, 10.086, 14.808]]}, "run_times": ["melt and quench of 2 cells with the learned potential PET-MAD, 64 runs (170 atoms): 2,720 to 5,560 s each on 4 vCPUs (AMD EPYC, Intel Xeon).", "r²SCAN relaxation, 128 runs (170 atoms): 458 to 3,159 s each on 16 vCPUs (AMD EPYC, Intel Xeon).", "HSE06 single point, 4 runs (170 atoms): 828 to 1,350 s each on 16 vCPUs (AMD EPYC, Intel Xeon)."]}